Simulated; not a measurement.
{"formula": "Ba6Sr2Ag", "space_group": "P-6m2", "property": "relaxed structure and formation energy", "method": {"name": "r²SCAN", "program": "dft", "known_error": "On alloys and other crystals with few anions or none in our tests, it missed measured formation enthalpies by 0.05 eV per atom and volumes by 1.5% on average. Its competing phases and elements may have used any of our builds. Put on one zero, their energies agreed within 0.13 meV per atom in nine of ten, but about one magnetic run in fifty ended in another state."}, "notes": ["A learned potential took the relaxation's first steps, and DFT finished it. No distortion of lower symmetry was looked for, except any that an order of spins or orbitals brings, so the crystal may be unstable against one.", "The hull is built from a list of measured and predicted phases of these elements, in the same method. Most of those were relaxed by a learned potential and then loosely by DFT, which in a few left the potential's cell as it was.", "In our tests the cohesive energies of 22 transition metals missed by 0.4 eV per atom on average, and a compound carries its elements' errors in proportion.", "The states at the Fermi level are averaged over about 0.1 eV.", "A label such as Ba1 counts that element's sites, in the structure's order.", "The formation energy is relative to bcc Ba, fcc Sr (ferromagnetic in r²SCAN, unlike the real metal; the moments lower that metal by about 8 meV per Sr atom) and fcc Ag.", "Our list of phases has no other structure of this formula, so none was compared.", "r²SCAN can give a metal moments that are too large, or that the real one lacks, and can choose the wrong order."], "caution": "Some of these results are doubtful; see the notes after them.", "values": {"formation_energy_eV_per_atom": -0.031, "energy_above_hull_meV_per_atom": 50, "cohesive_energy_eV_per_atom": 2.11, "band_gap_eV": 0.0, "states_at_fermi_level_per_eV_per_atom": 0.76, "unenhanced_sommerfeld_coefficient_mJ_per_K2_per_mol_of_atoms": 1.8, "density_g_per_cm3": 3.46, "volume_Å3_per_atom": 59.03, "magnetic_order": "antiferromagnetic", "kind_of_order_is_decided_in_this_method": false, "net_moment_μB_per_formula_unit": 0.0, "dimensions_of_bonding": 3, "is_polar": false, "nearest_neighbours_Å": {"Ba–Ag": 3.38, "Ba–Ba": 4.05, "Ba–Sr": 4.39}, "neighbours": {"Ba1": "3 Sr at 4.39 Å and 9 Ba (6 at 4.51 and 3 at 4.60 Å) [anticuboctahedron]", "Ba2": "7 Ba (1 at 4.05 and 6 at 4.51 Å) and 3 Sr at 4.43 Å", "Ba3": "3 Ag at 3.38 Å and 10 Ba (1 at 4.31, 6 at 4.51 and 3 at 4.60 Å)", "Sr": "6 Ba (3 at 4.39 and 3 at 4.43 Å) and 6 Sr at 4.51 Å [anticuboctahedron]", "Ag": "6 Ba at 3.38 Å [trigonal prism]"}, "lowest_mixture_of_other_formulas": [{"formula": "Ba13Sr2", "space_group": "P-1", "share_of_atoms": 0.769, "formation_energy_eV_per_atom": -0.022, "structure_is_from": "Alexandria"}, {"formula": "SrAg", "space_group": "Pnma", "share_of_atoms": 0.188, "formation_energy_eV_per_atom": -0.289, "structure_is_from": "the Materials Project"}, {"formula": "Sr3Ag2", "space_group": "R-3", "share_of_atoms": 0.043, "formation_energy_eV_per_atom": -0.236, "structure_is_from": "the Materials Project"}], "energy_above_that_mixture_meV_per_atom": 50}, "structure": {"cell": {"a": 4.507, "c": 30.197}, "sites": [["Ba", "2g", 0, 0, 0.1972], ["Ba", "2g", 0, 0, 0.4329], ["Ba", "2h", "1/3", "2/3", 0.0714], ["Sr", "2h", "1/3", "2/3", 0.3143], ["Ag", "1a", 0, 0, 0]], "relaxed_in": "r²SCAN", "before_relaxation": {"source": "a calculated one from the Alexandria database", "space_group": "P-6m2", "cell": {"a": 4.411, "c": 30.681}, "sites": [["Ba", "2g", 0, 0, 0.1982], ["Ba", "2g", 0, 0, 0.4335], ["Ba", "2h", "1/3", "2/3", 0.0733], ["Sr", "2h", "1/3", "2/3", 0.3155], ["Ag", "1a", 0, 0, 0]]}}, "notes_on_the_results": {"notes": ["The magnetic order is undecided, since the lowest states are too close to rank with confidence."]}, "run_times": {"relaxation_and_ground_state": ["The learned potential PET-MAD, first guess at the structure, which DFT may not use (9 atoms): 13 s on 4 vCPUs (AMD EPYC).", "r²SCAN single point, 4 runs (9 atoms): from 10 s (128 k-points, light settings) to 56 s (128 k-points, spin-polarised, light settings) on 4 vCPUs (AMD EPYC), summing to 2.2 min.", "r²SCAN single point, 7 runs (spin-polarised, light settings): from 33 s (18 atoms, 64 k-points) to 7.0 min (36 atoms, 32 k-points) on 16 vCPUs (AMD EPYC), summing to 20 min.", "r²SCAN relaxation, 3 runs (spin-polarised): from 66 s (9 atoms, 162 k-points, 5 steps) to 2.5 min (18 atoms, 121 k-points, 3 steps) on 16 vCPUs (AMD EPYC), summing to 4.8 min.", "r²SCAN single point with band energies (18 atoms, 121 k-points, bands at 60 k-points, spin-polarised): 3.8 min on 16 vCPUs (AMD EPYC).", "Together these used 7.9 vCPU-hours."]}}